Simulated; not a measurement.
{"formula": "V4W3Rh", "space_group": "Pmmm", "property": "optical response and colour of a metal", "method": {"name": "r²SCAN", "program": "dft", "known_error": "In our tests on 21 metals, its reflectance near 633 nm missed the measured one by 4 percentage points in the median, but by 19 to 28 in copper, TiN and AuAl₂, and in an earlier test by 38 in VN."}, "notes": ["The spectrum is that of independent particles, without local fields or spin–orbit coupling. The free electrons' damping isn't calculated, but taken as 0.1 eV. The transitions between bands are smeared by 0.1 eV, and their lifetimes, which would smooth peaks and dips, are left out.", "A reflectance is a flat surface's at normal incidence, and the colour is that of its mirror reflection in daylight. They and ε are means over polarisations. The film is free-standing and has that mean ε, and the sunlight is AM1.5G. The sphere is far smaller than the wavelength, and a value for a range is a mean over photon energy.", "The lowest plasmon is taken as the first energy at which ε₁ rises through zero with an ε₂ under 2, or under 5 if that zero is sharp. The strongest peak of energy loss can lie far higher. Over 8 eV ε₁ often grazes zero, so the plasmon can be many eV wide, and another zero could have counted. Its energy hasn't been tested against measurement."], "structure": {"cell": {"a": 3.053, "b": 4.324, "c": 8.602}, "sites": [["V", "1a", 0, 0, 0], ["V", "1c", 0, 0, 0.5], ["V", "2r", 0, 0.5, 0.2499], ["W", "1f", 0.5, 0.5, 0], ["W", "2s", 0.5, 0, 0.2543], ["Rh", "1h", 0.5, 0.5, 0.5]], "relaxed_in": "r²SCAN", "starting_structure": "a calculated one from the Alexandria database"}, "values": {"unscreened_plasma_energy_of_free_electrons_eV": 4.96, "least_unscreened_plasma_energy_over_polarisations_eV": 4.69, "polarisation_of_plasmon_and_onset": "none, as they are those of the mean ε", "lowest_plasmon_eV": 12.03, "interband_onset_eV": null, "reflectance_percent": {"450 nm": 56, "550 nm": 60, "633 nm": 65, "650 nm": 66}, "permittivity_at_633_nm": {"ε1": -8.5, "ε2": 30}, "interband_ε2": {"0.5 eV": 95, "0.75 eV": 72, "1 eV": 67, "1.25 eV": 54, "1.5 eV": 41, "2 eV": 28, "3 eV": 23, "5 eV": 16}, "plasmonic_quality_−ε1/ε2_at_633_nm": 0.28, "colour_CIELAB": {"L*": 82, "a*": 3, "b*": 4, "C*": 5}, "sunlight_absorbed_by_an_opaque_piece_percent": 34, "daylight_through_a_10_nm_film_percent": 17, "width_of_hyperbolic_range_eV": 0.0, "absorption_of_a_small_sphere_in_water_um2_per_um3": {"400 to 700 nm": 11, "700 to 1350 nm": 3.1}, "mean_interband_ε2_from_800_to_2500_nm": 63}, "ground_state": {"method": "r²SCAN", "program": "dft", "energy_above_hull_meV_per_atom": 51, "magnetic_order": "none"}, "notes_on_the_results": {"notes": ["The free electrons' plasma energy is 4.96 eV (5.2 along a, 4.7 along b and 5.0 along c). The mean ε₁ first rises through zero at 2.51 eV, but with an ε₂ of 22 that is too damped to count as a plasmon. The lowest zero that is sharp, or has little loss, is the plasmon at 12.03 eV.", "The mean ε₂ of the transitions between bands is already over 1 at 0.3 eV, the lowest energy that is looked at, so no onset is given. A clear window, in which it stays under 1 just above the plasmon, is looked for only where the plasmon lies under 5 eV.", "At 633 nm, depending on the polarisation, it reflects 68% along a, 63% along b and 65% along c, a contrast of 6 points by the unrounded values.", "The absorption of a small sphere of it in water has no strong, clear peak between 0.5 and 5 eV, but rises to 31 μm² per μm³ by 5 eV. The sphere's plasmon needs ε₁ near −3.5 and a small ε₂.", "From 2.32 eV to 3.07 eV, ε₁ is negative for one polarisation and positive for another. But to count as hyperbolic it has to be larger in size than ε₂ in both, and no such range is 0.05 eV wide. Within that stretch it comes nearest at 2.72 eV, where ε is −2.0 + 23i along a, 2.2 + 22i along b and 0.17 + 23i along c."]}, "run_times": {"this_property": ["r²SCAN single point with independent-particle optics (8 atoms, 512 k-points, 134 bands, k·p interpolation between the k-points): 3.0 min on 4 vCPUs (AMD EPYC)."]}}